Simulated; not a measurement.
{"material": "Hf₅Sn₃ on AlGaN₂(0001)", "family": "contacts to nitride semiconductors", "design": {"semiconductor": "AlGaN2", "face": "(0001)", "contact": "Hf5Sn3"}, "name": "Hf₅Sn₃ on AlGaN₂(0001)", "semiconductor": "AlGaN2", "semiconductor_face": "(0001)", "contact": "Hf5Sn3", "contact_structure": "relaxed from COD 1523285", "contact_space_group": "P6_3/mcm", "spin": "none, so any magnetic order is left out", "terminating_element": null, "segregated_element": null, "method": "Periodic cells of alternating semiconductor and contact, each with two interfaces and its own orientation of the contact, which takes the strain. The learned potential PET-MAD chose each cell's endings and arrangement. Our DFT code then relaxed all but the semiconductor's middle in r²SCAN (PAW, 480 eV). A barrier joins r²SCAN's Fermi level to the bulk's HSE06 band edges through the electrostatic potential in that middle, with spin–orbit coupling in the valence edge. It is the named face's, and the interface energy is the mean of that face's and the opposite one's. The interface energy is against the bulk semiconductor and the strained contact, whose strain energy is the learned potential's, at the chemical potentials given, which are in the middle of any range that is left free, and against the pure element for any added atoms. That with no reservoir has each cell at the potentials that favour it least, of those that the two crystals allow with the difference between the two mixed elements held as given. A relaxation has settled once its forces are under 0.12 eV/Å and the next step promises under 0.03 eV, or once they are under 0.35 eV/Å and two steps have gained under 0.03 eV.", "check_against_measurements": {"summary": "This method failed its comparison with measurements on such contacts. Against published electron barriers of 13 contacts on GaN and AlN, it was 1.16 eV off (root mean square), though studies of n-type and p-type layers differ by more than that among themselves. Within one study, the difference between two contacts was 1.00 eV off, which is worse than the 0.42 eV of predicting none. AlGaN₂, BN, most compounds and interface energies are unchecked. That comparison came before the search was made to favour stoichiometric faces, and a rerun of most of its cases was still worse than predicting none. The calculated gaps of GaN and AlN are 3.15 and 5.61 eV, against a measured 3.43 (Liu et al., MRS Proceedings) and 6.02 (Physical Review B 82, 075208, 2010). So these values are this method's, and aren't known to be a real contact's.", "properties": {}}, "notes": ["across this face the ordered alloy is a stack of pure planes, and each face is tried with only three of its four endings, so which parent compound's layer the contact meets, and a surplus of up to a plane, needn't be a preference", "on this polar face the barrier is rough, as the potential's slope in the semiconductor's middle is followed in a straight line to the face", "every interface is clean and at 0 K; the search lets the outer 3 to 4 Å of each crystal mix, which for a reactive metal can take up most or all of the contact, as that may be only 11 Å thick", "the search is short and can miss the lowest arrangement, and the barriers have no image lowering or band bending", "the k-mesh is shifted to leave out the zone's centre, so states at a band's very edge aren't sampled; a negative barrier means that the Fermi level lies in the band, and its size is rough", "VASP supplied the band edges' small steps from the k-mesh to the true extrema, and the spin–orbit shift", "the two mixed elements' chemical potentials differ as the energies of formation of AlN and GaN do, or as nearly as the contact allows", "in choosing the cells, any more or less N than a stoichiometric face has was priced at whichever end of the semiconductor's range of chemical potentials favours it least", "AlGaN₂ is an ordered crystal, which stands for the alloy with equal parts", "the search could add or remove outer atoms, so the element that meets the contact needn't be the one that usually ends this face"], "caution": "Some of these results are doubtful; see the notes after them.", "electron_barrier_eV": 0.32, "hole_barrier_eV": 3.86, "hse06_band_gap_eV": 4.18, "interface_energy_J_per_m2": 0.27, "interface_energy_with_no_reservoir_J_per_m2": 0.92, "values_are": "means over the cells", "cells_without_a_result": 0, "barrier_standard_error_eV": 0.27, "barrier_standard_error_is": "from the 0.27 eV by which such a contact's cells usually scatter", "chemical_potentials_against_the_elements_eV": {"Al": -2.6, "Ga": -0.65, "N": -0.65, "Hf": -0.38, "Sn": -0.64}, "cells": [{"contact_face": "(0001)", "contact_strains_percent": [-1.0, -1.0], "area_angstrom2": 60.0, "formula": "Al28Ga29Hf31N63Sn17", "electron_barrier_eV": 0.32, "hole_barrier_eV": 3.86, "interface_energy_J_per_m2": 0.27, "rough_electron_barrier_at_the_opposite_face_eV": 1.63, "k_mesh": [4, 4, 1], "largest_force_eV_per_angstrom": 0.073, "relaxation_settled": true, "thickest_mixed_layer_angstrom": 1.6, "contact_atoms": 48, "contact_atoms_over_3.6_angstrom_from_the_semiconductors": 29, "structure_from_the_learned_potential": {"lattice_angstrom": [[-1.573, 8.172, 0.0], [-6.291, -5.448, 0.0], [1.397, -1.229, 39.601]], "species": ["Hf", "Hf", "Hf", "Sn", "Sn", "Sn", "N", "Hf", "Hf", "Hf", "Hf", "Hf", "Sn", "Sn", "N", "N", "N", "N", "N", "N", "N", "Ga", "Ga", "Ga", "Ga", "Ga", "Ga", "Ga", "N", "N", "N", "N", "N", "N", "N", "Al", "Al", "Al", "Al", "Al", "Al", "Al", "N", "N", "N", "N", "N", "N", "N", "Ga", "Ga", "Ga", "Ga", "Ga", "Ga", "Ga", "N", "N", "N", "N", "N", "N", "N", "Al", "Al", "Al", "Al", "Al", "Al", "Al", "N", "N", "N", "N", "N", "N", "N", "Ga", "Ga", "Ga", "Ga", "Ga", "Ga", "Ga", "N", "N", "N", "N", "N", "N", "N", "Al", "Al", "Al", "Al", "Al", "Al", "Al", "N", "N", "N", "N", "N", "N", "N", "Ga", "Ga", "Ga", "Ga", "Ga", "Ga", "Ga", "Al", "Al", "Al", "N", "N", "N", "N", "N", "N", "N", "Al", "Al", "Al", "Al", "Hf", "N", "Ga", "N", "N", "N", "N", "Hf", "Hf", "Hf", "Hf", "N", "Hf", "Sn", "Sn", "Sn", "Hf", "Hf", "Sn", "Hf", "Sn", "Sn", "Hf", "Hf", "Hf", "Hf", "Sn", "Sn", "Sn", "Hf", "Hf", "Hf", "Hf", "Hf", "Sn", "Hf", "Sn", "Sn", "Hf", "Hf", "Hf", "Hf"], "cartesian_positions_angstrom": [[-4.682, 4.703, -15.436], [-5.862, 1.607, -15.48], [-6.388, -4.014, -15.324], [-2.454, 6.803, -15.314], [-5.132, -1.37, -15.279], [-3.074, 2.284, -15.122], [-6.51, -3.797, -13.211], [-3.12, -0.036, -12.941], [-1.633, 3.003, -12.64], [-4.74, -2.795, -12.63], [-4.742, 2.716, -12.622], [-7.762, 2.455, -12.607], [-6.098, -0.062, -12.62], [-3.318, 5.481, -12.601], [-3.125, -0.004, -10.729], [-1.566, 2.751, -10.572], [-4.728, -2.739, -10.531], [-4.725, 2.722, -10.525], [-1.571, 8.16, -10.523], [-6.283, 0.012, -10.409], [-3.165, 5.437, -10.395], [-3.138, 1.785, -9.921], [-4.68, -0.898, -9.884], [-1.601, -0.897, -9.862], [-6.303, -3.637, -9.853], [-4.733, 4.527, -9.809], [-6.289, 1.817, -9.799], [-1.571, 4.56, -9.795], [-3.143, 1.805, -7.96], [-6.297, -3.629, -7.918], [-4.697, -0.908, -7.926], [-1.579, -0.895, -7.912], [-4.727, 4.532, -7.88], [-6.292, 1.822, -7.875], [-1.572, 4.532, -7.867], [-3.15, 5.454, -7.31], [-6.28, -0.006, -7.312], [-4.722, -2.72, -7.314], [-1.58, 2.715, -7.315], [-4.71, 2.717, -7.31], [-3.144, 0.003, -7.313], [-0.006, 0.005, -7.308], [-4.724, -2.722, -5.434], [-6.287, -0.002, -5.432], [-3.147, 0.004, -5.435], [-4.712, 2.721, -5.432], [-0.002, 0.003, -5.43], [-1.578, 2.718, -5.436], [-3.148, 5.454, -5.43], [-6.294, -3.63, -4.754], [-1.574, 4.54, -4.761], [-4.718, -0.907, -4.754], [-6.29, 1.816, -4.759], [-1.574, -0.905, -4.754], [-3.146, 1.815, -4.75], [-4.72, 4.541, -4.759], [-6.291, -3.632, -2.798], [-1.573, 4.54, -2.798], [-4.718, -0.908, -2.798], [-6.291, 1.816, -2.798], [-1.573, -0.908, -2.798], [-3.145, 1.816, -2.798], [-4.718, 4.54, -2.798], [-4.718, -2.724, -2.226], [-6.291, 0.0, -2.226], [-3.145, 0.0, -2.226], [-4.718, 2.724, -2.226], [0.0, 0.0, -2.226], [-1.573, 2.724, -2.226], [-3.145, 5.448, -2.226], [-4.718, -2.724, -0.334], [-6.291, 0.0, -0.334], [-3.145, 0.0, -0.334], [-4.718, 2.724, -0.334], [0.0, 0.0, -0.334], [-1.573, 2.724, -0.334], [-3.145, 5.448, -0.334], [-6.291, -3.632, 0.334], [-1.573, 4.54, 0.334], [-4.718, -0.908, 0.334], [-6.291, 1.816, 0.334], [-1.573, -0.908, 0.334], [-3.145, 1.816, 0.334], [-4.718, 4.54, 0.334], [-6.291, -3.632, 2.3], [-1.573, 4.54, 2.3], [-4.718, -0.908, 2.3], [-6.291, 1.816, 2.3], [-1.573, -0.908, 2.3], [-3.145, 1.816, 2.3], [-4.718, 4.54, 2.3], [-4.718, -2.724, 2.872], [-6.291, 0.0, 2.872], [-3.145, 0.0, 2.872], [-4.718, 2.724, 2.872], [0.0, 0.0, 2.872], [-1.573, 2.724, 2.872], [-3.145, 5.448, 2.872], [-4.721, -2.686, 4.761], [-6.308, -0.037, 4.781], [-3.163, -0.029, 4.764], [-4.689, 2.707, 4.968], [-0.043, 0.02, 4.894], [-1.568, 2.76, 4.774], [-3.11, 5.439, 4.764], [-6.287, -3.538, 5.386], [-1.58, 4.542, 5.514], [-4.73, -0.885, 5.469], [-6.338, 1.75, 5.3], [-1.654, -0.965, 5.421], [-3.006, 1.728, 5.408], [-4.713, 4.648, 5.348], [-4.648, 2.729, 7.092], [-0.079, 0.03, 7.366], [-4.733, -2.751, 7.923], [-4.704, 4.546, 7.338], [-4.725, -0.916, 7.419], [-6.297, 1.888, 7.417], [-1.557, 4.575, 7.487], [-6.338, -3.589, 7.39], [-3.119, 1.77, 7.447], [-1.615, -0.943, 7.435], [-6.25, 0.002, 8.071], [-3.151, 5.413, 8.092], [-1.607, 2.761, 8.122], [-3.175, -0.039, 8.144], [-5.911, 2.498, 9.773], [-5.856, 0.509, 9.797], [-3.72, -2.344, 10.201], [-3.333, 5.33, 9.96], [-1.631, 2.89, 9.956], [-3.079, -0.336, 9.999], [-6.023, -5.155, 10.734], [-1.35, -1.0, 11.03], [-6.27, -3.056, 10.996], [-2.954, 3.705, 11.269], [-4.534, 0.327, 11.385], [-4.681, 2.46, 11.372], [-6.592, 2.842, 12.876], [-7.192, 0.03, 12.794], [-3.804, -2.668, 12.896], [-1.906, 1.191, 13.044], [-6.41, -2.321, 14.12], [-1.585, -1.437, 14.15], [-6.374, -4.85, 15.669], [-6.326, 0.938, 15.697], [-2.331, 4.377, 15.732], [-4.195, -1.026, 15.676], [-5.199, 4.141, 15.79], [-2.982, 1.58, 15.848], [-6.379, -2.339, 17.103], [-1.664, -1.367, 17.111], [-3.849, -2.695, 18.57], [-7.284, 0.07, 18.529], [-1.693, 1.174, 18.613], [-6.704, 2.898, 18.553], [-4.419, 0.265, 18.593], [-3.284, 3.562, 18.651], [-6.354, -2.283, 20.032], [-1.624, -1.401, 20.005], [-6.273, -4.832, 21.443], [-6.284, 0.938, 21.369], [-2.249, 4.405, 21.47], [-4.167, -1.002, 21.445], [-5.113, 4.233, 21.44], [-2.815, 1.568, 21.542], [-6.366, -2.346, 23.066], [-1.626, -1.332, 22.9]]}, "structure_relaxed_in_r2scan": {"lattice_angstrom": [[-1.573, 8.172, 0.0], [-6.291, -5.448, 0.0], [1.078, -1.416, 39.613]], "species": ["Hf", "Hf", "Hf", "Sn", "Sn", "Sn", "N", "Hf", "Hf", "Hf", "Hf", "Hf", "Sn", "Sn", "N", "N", "N", "N", "N", "N", "N", "Ga", "Ga", "Ga", "Ga", "Ga", "Ga", "Ga", "N", "N", "N", "N", "N", "N", "N", "Al", "Al", "Al", "Al", "Al", "Al", "Al", "N", "N", "N", "N", "N", "N", "N", "Ga", "Ga", "Ga", "Ga", "Ga", "Ga", "Ga", "N", "N", "N", "N", "N", "N", "N", "Al", "Al", "Al", "Al", "Al", "Al", "Al", "N", "N", "N", "N", "N", "N", "N", "Ga", "Ga", "Ga", "Ga", "Ga", "Ga", "Ga", "N", "N", "N", "N", "N", "N", "N", "Al", "Al", "Al", "Al", "Al", "Al", "Al", "N", "N", "N", "N", "N", "N", "N", "Ga", "Ga", "Ga", "Ga", "Ga", "Ga", "Ga", "Al", "Al", "Al", "N", "N", "N", "N", "N", "N", "N", "Al", "Al", "Al", "Al", "Hf", "N", "Ga", "N", "N", "N", "N", "Hf", "Hf", "Hf", "Hf", "N", "Hf", "Sn", "Sn", "Sn", "Hf", "Hf", "Sn", "Hf", "Sn", "Sn", "Hf", "Hf", "Hf", "Hf", "Sn", "Sn", "Sn", "Hf", "Hf", "Hf", "Hf", "Hf", "Sn", "Hf", "Sn", "Sn", "Hf", "Hf", "Hf", "Hf"], "cartesian_positions_angstrom": [[-4.634, 4.756, -15.468], [-5.832, 1.618, -15.504], [-6.448, -4.003, -15.306], [-2.398, 6.788, -15.257], [-5.115, -1.384, -15.303], [-3.058, 2.335, -15.136], [-6.554, -3.81, -13.188], [-3.108, -0.082, -13.192], [-1.621, 3.016, -12.604], [-4.738, -2.834, -12.624], [-4.74, 2.67, -12.59], [-7.77, 2.452, -12.579], [-6.078, -0.122, -12.679], [-3.304, 5.461, -12.582], [-3.122, -0.005, -10.677], [-1.563, 2.752, -10.534], [-4.723, -2.739, -10.518], [-4.716, 2.721, -10.507], [-1.578, 8.158, -10.489], [-6.276, 0.012, -10.389], [-3.174, 5.438, -10.345], [-3.133, 1.766, -9.932], [-4.664, -0.888, -9.902], [-1.621, -0.89, -9.864], [-6.299, -3.635, -9.852], [-4.738, 4.523, -9.804], [-6.289, 1.814, -9.813], [-1.566, 4.565, -9.806], [-3.144, 1.81, -7.925], [-6.295, -3.628, -7.891], [-4.697, -0.912, -7.899], [-1.576, -0.895, -7.878], [-4.732, 4.53, -7.851], [-6.29, 1.825, -7.858], [-1.571, 4.533, -7.851], [-3.15, 5.454, -7.323], [-6.277, -0.006, -7.328], [-4.722, -2.718, -7.315], [-1.582, 2.717, -7.322], [-4.71, 2.716, -7.313], [-3.143, 0.003, -7.319], [-0.004, 0.004, -7.314], [-4.722, -2.722, -5.416], [-6.287, -0.002, -5.423], [-3.146, 0.003, -5.419], [-4.712, 2.72, -5.415], [0.001, 0.002, -5.416], [-1.576, 2.719, -5.421], [-3.147, 5.451, -5.42], [-6.293, -3.631, -4.762], [-1.573, 4.54, -4.772], [-4.718, -0.907, -4.764], [-6.289, 1.814, -4.768], [-1.573, -0.907, -4.765], [-3.144, 1.814, -4.758], [-4.718, 4.54, -4.768], [-6.291, -3.632, -2.798], [-1.573, 4.54, -2.798], [-4.718, -0.908, -2.798], [-6.291, 1.816, -2.798], [-1.573, -0.908, -2.798], [-3.145, 1.816, -2.798], [-4.718, 4.54, -2.798], [-4.718, -2.724, -2.226], [-6.291, 0.0, -2.226], [-3.145, 0.0, -2.226], [-4.718, 2.724, -2.226], [0.0, 0.0, -2.226], [-1.573, 2.724, -2.226], [-3.145, 5.448, -2.226], [-4.718, -2.724, -0.334], [-6.291, 0.0, -0.334], [-3.145, 0.0, -0.334], [-4.718, 2.724, -0.334], [0.0, 0.0, -0.334], [-1.573, 2.724, -0.334], [-3.145, 5.448, -0.334], [-6.291, -3.632, 0.334], [-1.573, 4.54, 0.334], [-4.718, -0.908, 0.334], [-6.291, 1.816, 0.334], [-1.573, -0.908, 0.334], [-3.145, 1.816, 0.334], [-4.718, 4.54, 0.334], [-6.291, -3.632, 2.3], [-1.573, 4.54, 2.3], [-4.718, -0.908, 2.3], [-6.291, 1.816, 2.3], [-1.573, -0.908, 2.3], [-3.145, 1.816, 2.3], [-4.718, 4.54, 2.3], [-4.718, -2.724, 2.872], [-6.291, 0.0, 2.872], [-3.145, 0.0, 2.872], [-4.718, 2.724, 2.872], [0.0, 0.0, 2.872], [-1.573, 2.724, 2.872], [-3.145, 5.448, 2.872], [-4.72, -2.718, 4.757], [-6.296, 0.004, 4.778], [-3.146, -0.009, 4.757], [-4.704, 2.702, 4.774], [-0.007, -0.005, 4.819], [-1.593, 2.743, 4.766], [-3.125, 5.45, 4.751], [-6.311, -3.593, 5.382], [-1.574, 4.549, 5.478], [-4.717, -0.895, 5.437], [-6.266, 1.808, 5.43], [-1.617, -0.935, 5.438], [-3.126, 1.784, 5.462], [-4.698, 4.54, 5.37], [-4.573, 2.805, 7.944], [-0.058, 0.022, 7.632], [-4.704, -2.758, 7.844], [-4.677, 4.557, 7.277], [-4.724, -0.922, 7.373], [-6.289, 1.857, 7.479], [-1.567, 4.55, 7.438], [-6.324, -3.607, 7.367], [-3.111, 1.748, 7.414], [-1.611, -0.929, 7.44], [-6.264, -0.052, 8.06], [-3.151, 5.419, 8.06], [-1.601, 2.734, 8.066], [-3.198, -0.059, 8.167], [-6.141, 2.178, 10.032], [-5.998, 0.196, 9.865], [-3.819, -2.572, 10.138], [-3.403, 5.284, 9.91], [-1.748, 2.772, 9.89], [-3.221, -0.47, 10.027], [-6.234, -5.201, 10.96], [-1.504, -1.104, 11.093], [-6.481, -3.138, 11.088], [-3.313, 3.456, 10.955], [-4.67, 0.022, 11.45], [-4.96, 2.118, 11.654], [-6.766, 2.646, 13.015], [-7.474, -0.173, 12.825], [-3.94, -2.854, 12.832], [-2.15, 1.128, 13.071], [-6.544, -2.491, 14.171], [-1.839, -1.508, 14.19], [-6.579, -5.0, 15.749], [-6.564, 0.758, 15.757], [-2.549, 4.23, 15.649], [-4.404, -1.132, 15.696], [-5.406, 4.055, 15.799], [-3.202, 1.46, 15.897], [-6.612, -2.452, 17.133], [-1.888, -1.549, 17.145], [-4.093, -2.852, 18.579], [-7.513, -0.066, 18.57], [-1.919, 1.015, 18.618], [-6.918, 2.741, 18.628], [-4.649, 0.085, 18.617], [-3.495, 3.436, 18.599], [-6.601, -2.446, 20.05], [-1.881, -1.55, 20.026], [-6.558, -4.991, 21.483], [-6.575, 0.751, 21.444], [-2.531, 4.228, 21.445], [-4.422, -1.156, 21.446], [-5.389, 4.08, 21.423], [-3.115, 1.413, 21.537], [-6.644, -2.487, 23.073], [-1.88, -1.532, 22.923]]}}], "notes_on_the_results": {"notes": ["in cell 1 one or more of the contact's atoms have at least four N neighbours, as in their nitride, which the mixed layer's thickness can miss; the barrier is that of this reacted interface", "in cell 1 the two interfaces together hold much more N than the semiconductor's formula gives, as the search could add and remove atoms; a real contact with less N to draw on could have another barrier", "in its cell the two crystals have mixed, so the interface isn't abrupt: the barrier there is that of the mixed layer found, and not of the contact's own crystal and face, and the interface energy includes the heat of that reaction, as far as this thin cell and short search let it go", "the search could add or remove atoms at the chemical potentials given, as if from a reservoir, and the interface energy includes what that gained; had the two crystals been their only source, with pure elements left over or the alloy's proportions shifted, the same cells would give 0.92 J/m², or less if those elements reacted in turn"]}, "run_times": ["structure search with the learned potential PET-MAD (168 atoms): 968 s on 16 vCPUs (AMD EPYC).", "r²SCAN relaxation in our DFT code (168 atoms): 567 s on 16 vCPUs (AMD EPYC).", "r²SCAN single point in our DFT code (168 atoms): 2,470 s on 16 vCPUs (Intel Xeon)."]}